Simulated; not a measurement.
{"formula": "MgZn2Sb2", "space_group": "P-3m1", "property": "relaxed structure and formation energy", "method": {"name": "r²SCAN", "program": "dft", "known_error": "On compounds other than oxides and halides in our tests, it missed measured formation enthalpies by 0.06 eV per atom and volumes by 1.6% on average. Its competing phases and elements may have used any of our builds. Put on one zero, their energies agreed within 0.13 meV per atom in nine of ten, but about one magnetic run in fifty ended in another state."}, "notes": ["A learned potential took the relaxation's first steps, and DFT finished it. No distortion of lower symmetry was looked for, except any that an order of spins or orbitals brings, so the crystal may be unstable against one.", "The values with spin–orbit coupling rest on a further run, with no atom moved. All the others leave it out.", "The hull is built from a list of measured and predicted phases of these elements, in the same method. Most of those were relaxed by a learned potential and then loosely by DFT, which in a few left the potential's cell as it was.", "The states at the Fermi level are averaged over about 0.1 eV.", "The formation energy is relative to hcp Mg, hcp Zn and rhombohedral Sb.", "The relaxed crystal is itself among the listed phases, one from the Materials Project."], "structure": {"cell": {"a": 4.333, "c": 7.209}, "sites": [["Mg", "1a", 0, 0, 0], ["Zn", "2d", "1/3", "2/3", 0.3802], ["Sb", "2d", "1/3", "2/3", 0.762]], "relaxed_in": "r²SCAN", "before_relaxation": {"source": "a calculated one from the Materials Project", "space_group": "P-3m1", "cell": {"a": 4.337, "c": 7.221}, "sites": [["Mg", "1a", 0, 0, 0], ["Zn", "2d", "1/3", "2/3", 0.3805], ["Sb", "2d", "1/3", "2/3", 0.7619]]}}, "values": {"formation_energy_eV_per_atom": -0.191, "energy_above_hull_meV_per_atom": 20, "cohesive_energy_eV_per_atom": 2.14, "band_gap_eV": 0.0, "states_at_fermi_level_per_eV_per_atom": 0.11, "unenhanced_sommerfeld_coefficient_mJ_per_K2_per_mol_of_atoms": 0.27, "density_g_per_cm3": 5.65, "volume_Å3_per_atom": 23.45, "magnetic_order": "none", "formation_energy_with_spin_orbit_eV_per_atom": -0.192, "band_gap_with_spin_orbit_eV": 0.0, "states_at_fermi_level_with_spin_orbit_per_eV_per_atom": 0.12, "dimensions_of_bonding": 3, "is_polar": false, "nearest_neighbours_Å": {"Zn–Sb": 2.7, "Mg–Sb": 3.03}, "neighbours": {"Mg": "6 Sb at 3.03 Å [octahedron]", "Zn": "4 Sb (3 at 2.70 and 1 at 2.75 Å) and 3 Zn at 3.04 Å", "Sb": "4 Zn (3 at 2.70 and 1 at 2.75 Å) and 3 Mg at 3.03 Å"}, "shortest_distances_of_other_pairs_Å": {"Mg–Zn": 3.71}, "lowest_mixture_of_other_formulas": [{"formula": "ZnSb2", "space_group": "P2_1/c", "share_of_atoms": 0.4, "formation_energy_eV_per_atom": -0.097, "structure_is_by_analogy": true}, {"formula": "Mg3Sb2", "space_group": "Ia-3", "share_of_atoms": 0.333, "formation_energy_eV_per_atom": -0.517, "structure_is_from": "the Materials Project"}, {"formula": "Zn", "share_of_atoms": 0.267}], "energy_above_that_mixture_meV_per_atom": 20}, "notes_on_the_results": {"notes": ["The Mg₃Sb₂ in the mixture lies 21 meV per atom below its usual form, which is in space group P-3m1 (COD 1539534).", "Learned potentials relaxed some other structures of this formula and put them higher, and DFT didn't calculate them. The nearest is in space group Pnma, and is estimated to lie about 130 meV per atom higher.", "No lower state came from starting with parallel spins.", "It has no gap, as the valence and conduction bands overlap, by at least 0.44 eV.", "With spin–orbit coupling it has no gap, as the valence and conduction bands overlap by at least 0.66 eV. Without it there is none, as they overlap by at least 0.44 eV. The two overlaps come from different k-points, so a change in them needn't all be the coupling's."]}, "run_times": {"relaxation_and_ground_state": ["The learned potential PET-MAD, first guess at the structure, which DFT may not use (5 atoms): 9 s on 4 vCPUs (AMD EPYC).", "r²SCAN single point, 5 runs (5 atoms): from 5 s (320 k-points, light settings) to 9 s (972 k-points) on 4 vCPUs (AMD EPYC), summing to 36 s.", "r²SCAN relaxation (5 atoms, 375 k-points, 4 steps): 10 s on 4 vCPUs (AMD EPYC).", "r²SCAN single point with band energies, 2 runs (5 atoms, 450 k-points): 8 s (bands at 19 k-points) and 17 s (bands at 237 k-points) on 4 vCPUs (AMD EPYC).", "r²SCAN single point with band energies (5 atoms, 450 k-points, bands at 777 k-points): 9 s on 16 vCPUs (AMD EPYC).", "r²SCAN single point with density of states (5 atoms, 196 k-points, 1,568-point k-mesh for the density of states): 11 s on 4 vCPUs (AMD EPYC).", "r²SCAN+SOC single point with density of states (5 atoms, 196 k-points, 1,568-point k-mesh for the density of states): 11 s on 16 vCPUs (AMD EPYC).", "r²SCAN+SOC single point with band energies (5 atoms, 196 k-points, bands at 10 k-points): 11 s on 4 vCPUs (AMD EPYC).", "Together these used 12 vCPU-minutes."]}}